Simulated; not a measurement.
{"material": "amorphous Hf₀.₉Al₀.₁O₁.₁₉N₀.₅₁ on GaP", "family": "amorphous insulators on silicon, germanium and other cubic channels", "design": {"channel": "GaP", "host": "Hf", "guest": "Al", "share": 0.1, "nitrogen": 0.3}, "what": "one periodic stack of amorphous Hf₀.₉Al₀.₁O₁.₁₉N₀.₅₁ and GaP(001), with two interfaces", "formula": "Al5Ga48Hf42N27O63P40", "method": "A stack is periodic, with two abrupt interfaces on GaP(001), and has no native oxide, interlayer, hydrogen or fixed charge. Both of the channel's faces end in Ga. The insulator has just enough extra anions to take the electrons of the faces' cut bonds. The insulator was melted and quenched between the faces by the learned potential PET-MAD, with every mass set to 25 u, under restraints that keep the channel whole, its back bonds free of anions, the anions apart and the film unpolarised. Then r²SCAN relaxed it for up to about eight steps at one k-point, with the channel's inner planes held, and lined up the two sides by the potentials at their atoms. The insulator's edges are medians over 6 cells of the glass alone, which PET-MAD quenched and r²SCAN relaxed. They are from PBE0 with 1/ε∞ of exact exchange, in one snapshot of PET-MAD's zero-point and 300 K vibrations. The channel's edges are HSE06's at r²SCAN's lattice, with the valence edge raised as spin–orbit coupling raises r²SCAN's. The code is our DFT code, but for the channel's lattice and spin–orbit shift and the glass's ε∞, which are VASP's.", "check_against_measurements": {"summary": "This method failed its check, against internal photoemission from one group on 12 channels and photoemission from seven groups on silicon. Between channels, a change in the insulator's conduction edge over the channel's valence edge was 0.68 eV off (root mean square), where 0.5 was allowed and predicting no change gives 0.70. A change of insulator was 0.69 eV off for electrons, against 0.64, and 0.87 for holes, against 0.92. Without silica, both were about twice as far off as predicting no change. Against internal photoemission, the conduction edges of insulators other than silica lay 0.5 eV too low on silicon, on average, and 0.5 eV too high on germanium. Barriers for holes were 0.7 eV too high on average, and Al₂O₃'s and HfO₂'s on silicon 0.9 to 2.3 eV too high. Nine of the alloy channels weren't compared, SiGe among them. The channel's gap, which the barrier for electrons subtracts, is unchecked, as are the density, the permittivity and the bonds.", "properties": {}}, "caveats": ["The potential feels no long-range field, and it sets where the ions near the interface end up, and so the interface's dipole. Melting eight pairs again in r²SCAN moved their mean barriers by up to 0.7 eV, and the standard errors leave that out.", "A stack has a gap if r²SCAN gives it over 0.3 eV at its one k-point. The others are averaged in, and the mean is unsound if they are the majority.", "By our own rule, a cell is partly crystallised if its cations' strongest Bragg peak is over half a perfect crystal's. Glassy ones have 0.15 to 0.4 of it, and some lie between.", "The hybrid's gaps of these glasses can miss those of real films by about 2 eV either way. Silica's is 9.9 eV against a measured 8.9 (Afanas'ev and Stesmans, 2000)."], "this_stack": {"electron_barrier_ev": 1.031, "hole_barrier_ev": 1.113, "r2scan_gap_at_one_k_point_ev": 2.069}, "mean_of_all_stacks": {"electron_barrier_ev": 0.729, "hole_barrier_ev": 1.415, "percent_with_a_gap": 100.0}, "partly_crystallised": false, "strongest_bragg_peak_of_the_cations": 0.318, "mean_atom_of_the_channel_faces": {"bonds_to_insulator_anions": 1.812, "bonds_to_insulator_cations": 0.188, "bonds_along_the_face": 0.0, "share_with_under_four_bonds": 0.188}, "largest_force_left_ev_angstrom": 0.083, "quench_ps": 13.8, "structure_from_learned_potential": {"lattice_angstrom": [[10.9, 0.0, 0.0], [0.0, 10.9, 0.0], [0.0, 0.0, 31.401]], "sites_fractional": [["Ga", 0.0041, 0.0171, 0.4344], ["Ga", 0.2885, 0.2903, 0.4481], ["Ga", 0.0072, 0.5173, 0.4214], ["Ga", 0.239, 0.7296, 0.4266], ["Ga", 0.4769, 0.9911, 0.4305], ["Ga", 0.777, 0.266, 0.4374], ["Ga", 0.4798, 0.5339, 0.4425], ["Ga", 0.7236, 0.6922, 0.4396], ["P", 0.1383, 0.3695, 0.3931], ["P", 0.3746, 0.142, 0.3941], ["P", 0.1288, 0.8853, 0.3923], ["P", 0.3767, 0.6223, 0.384], ["P", 0.623, 0.3805, 0.3983], ["P", 0.8748, 0.1267, 0.39], ["P", 0.6278, 0.8709, 0.397], ["P", 0.864, 0.6323, 0.3857], ["Ga", 0.0045, 0.2509, 0.3479], ["Ga", 0.2541, 0.0077, 0.3478], ["Ga", 0.0021, 0.7588, 0.347], ["Ga", 0.2507, 0.4946, 0.3456], ["Ga", 0.5076, 0.2571, 0.3495], ["Ga", 0.748, 0.9978, 0.3485], ["Ga", 0.5043, 0.754, 0.3468], ["Ga", 0.7423, 0.4926, 0.3476], ["P", 0.125, 0.125, 0.3037], ["P", 0.375, 0.375, 0.3037], ["P", 0.125, 0.625, 0.3037], ["P", 0.375, 0.875, 0.3037], ["P", 0.625, 0.125, 0.3037], ["P", 0.875, 0.375, 0.3037], ["P", 0.625, 0.625, 0.3037], ["P", 0.875, 0.875, 0.3037], ["Ga", 0.0, 0.0, 0.2603], ["Ga", 0.25, 0.25, 0.2603], ["Ga", 0.0, 0.5, 0.2603], ["Ga", 0.25, 0.75, 0.2603], ["Ga", 0.5, 0.0, 0.2603], ["Ga", 0.75, 0.25, 0.2603], ["Ga", 0.5, 0.5, 0.2603], ["Ga", 0.75, 0.75, 0.2603], ["P", 0.125, 0.375, 0.217], ["P", 0.375, 0.125, 0.217], ["P", 0.125, 0.875, 0.217], ["P", 0.375, 0.625, 0.217], ["P", 0.625, 0.375, 0.217], ["P", 0.875, 0.125, 0.217], ["P", 0.625, 0.875, 0.217], ["P", 0.875, 0.625, 0.217], ["Ga", 0.0, 0.25, 0.1736], ["Ga", 0.25, 0.0, 0.1736], ["Ga", 0.0, 0.75, 0.1736], ["Ga", 0.25, 0.5, 0.1736], ["Ga", 0.5, 0.25, 0.1736], ["Ga", 0.75, 0.0, 0.1736], ["Ga", 0.5, 0.75, 0.1736], ["Ga", 0.75, 0.5, 0.1736], ["P", 0.125, 0.125, 0.1302], ["P", 0.375, 0.375, 0.1302], ["P", 0.125, 0.625, 0.1302], ["P", 0.375, 0.875, 0.1302], ["P", 0.625, 0.125, 0.1302], ["P", 0.875, 0.375, 0.1302], ["P", 0.625, 0.625, 0.1302], ["P", 0.875, 0.875, 0.1302], ["Ga", 0.0004, 0.9998, 0.0882], ["Ga", 0.2511, 0.2508, 0.0882], ["Ga", 0.9995, 0.5004, 0.0883], ["Ga", 0.2521, 0.7479, 0.0867], ["Ga", 0.5062, 0.9949, 0.0868], ["Ga", 0.7549, 0.2437, 0.0848], ["Ga", 0.5064, 0.4948, 0.0862], ["Ga", 0.7521, 0.7472, 0.0847], ["P", 0.1233, 0.3762, 0.0465], ["P", 0.3764, 0.1207, 0.0464], ["P", 0.1264, 0.8795, 0.0449], ["P", 0.3715, 0.6102, 0.0428], ["P", 0.639, 0.3752, 0.0385], ["P", 0.8839, 0.1178, 0.0419], ["P", 0.6371, 0.8801, 0.0376], ["P", 0.878, 0.6164, 0.0419], ["Ga", 0.0092, 0.2509, 0.9994], ["Ga", 0.2203, 0.0354, 0.0033], ["Ga", 0.0072, 0.7485, 0.0026], ["Ga", 0.2064, 0.5173, 0.9984], ["Ga", 0.4886, 0.2593, 0.0066], ["Ga", 0.7937, 0.9852, 0.9893], ["Ga", 0.4915, 0.7526, 0.0085], ["Ga", 0.797, 0.4669, 0.992], ["O", 0.1313, 0.8594, 0.8936], ["O", 0.3493, 0.9259, 0.7403], ["N", 0.8678, 0.4111, 0.5426], ["N", 0.9878, 0.6166, 0.7059], ["Hf", 0.9986, 0.4525, 0.8224], ["N", 0.5976, 0.6286, 0.4751], ["Hf", 0.7564, 0.2233, 0.5523], ["N", 0.9132, 0.3593, 0.9626], ["O", 0.5462, 0.0681, 0.8734], ["O", 0.4303, 0.7593, 0.9565], ["Hf", 0.6221, 0.9119, 0.8557], ["O", 0.8723, 0.0501, 0.6951], ["N", 0.9491, 0.8584, 0.637], ["N", 0.3735, 0.4304, 0.475], ["Hf", 0.3953, 0.7574, 0.7763], ["Hf", 0.7158, 0.5211, 0.5242], ["Hf", 0.4583, 0.1087, 0.7463], ["O", 0.2877, 0.3437, 0.7829], ["Hf", 0.2479, 0.2136, 0.8306], ["N", 0.1054, 0.397, 0.6084], ["O", 0.8416, 0.4262, 0.7848], ["O", 0.9723, 0.6758, 0.899], ["Al", 0.0083, 0.9846, 0.6715], ["O", 0.2331, 0.8525, 0.6222], ["N", 0.2693, 0.1746, 0.894], ["Hf", 0.979, 0.7526, 0.4977], ["N", 0.6189, 0.0282, 0.7195], ["Hf", 0.026, 0.5019, 0.9213], ["O", 0.8514, 0.134, 0.7749], ["O", 0.642, 0.5252, 0.5799], ["O", 0.6318, 0.425, 0.8252], ["O", 0.7012, 0.7625, 0.6334], ["Hf", 0.178, 0.9756, 0.7733], ["O", 0.1238, 0.1479, 0.7567], ["N", 0.3403, 0.7053, 0.4745], ["O", 0.3475, 0.209, 0.7084], ["O", 0.3946, 0.7464, 0.5561], ["Hf", 0.1941, 0.3018, 0.5604], ["O", 0.748, 0.9398, 0.8129], ["N", 0.5325, 0.4458, 0.6698], ["N", 0.8215, 0.1985, 0.492], ["Hf", 0.8261, 0.2367, 0.914], ["Hf", 0.4651, 0.4035, 0.7966], ["O", 0.3421, 0.0871, 0.7971], ["O", 0.436, 0.5702, 0.7655], ["Hf", 0.2577, 0.7668, 0.938], ["O", 0.5751, 0.1764, 0.5566], ["O", 0.0644, 0.1112, 0.6431], ["N", 0.2178, 0.7854, 0.7977], ["O", 0.0134, 0.6368, 0.8054], ["Al", 0.4265, 0.3179, 0.6739], ["O", 0.4097, 0.3234, 0.8514], ["Hf", 0.1768, 0.3036, 0.7314], ["O", 0.7983, 0.2131, 0.8469], ["O", 0.069, 0.4284, 0.7619], ["O", 0.5129, 0.1965, 0.6496], ["N", 0.3017, 0.2078, 0.5039], ["Hf", 0.2296, 0.5758, 0.4982], ["Hf", 0.4877, 0.224, 0.8978], ["O", 0.7161, 0.6638, 0.8687], ["O", 0.9029, 0.3988, 0.4472], ["N", 0.0988, 0.635, 0.4549], ["O", 0.0736, 0.1127, 0.4775], ["Hf", 0.0721, 0.7251, 0.7536], ["Hf", 0.1405, 0.0429, 0.9085], ["Hf", 0.5096, 0.0697, 0.6061], ["Hf", 0.7218, 0.1453, 0.6772], ["Al", 0.9812, 0.0483, 0.5237], ["O", 0.8672, 0.5598, 0.6165], ["N", 0.2329, 0.672, 0.712], ["O", 0.8333, 0.6521, 0.4883], ["Al", 0.3798, 0.7897, 0.607], ["O", 0.7657, 0.5383, 0.6883], ["N", 0.0316, 0.3583, 0.687], ["N", 0.42, 0.9511, 0.4833], ["O", 0.2845, 0.6808, 0.8848], ["N", 0.134, 0.1568, 0.9704], ["Hf", 0.4917, 0.7845, 0.5063], ["N", 0.8884, 0.4303, 0.879], ["O", 0.7718, 0.8107, 0.7123], ["O", 0.9671, 0.1131, 0.8946], ["N", 0.1213, 0.4236, 0.5214], ["O", 0.7613, 0.1096, 0.9517], ["N", 0.5477, 0.2591, 0.7684], ["Hf", 0.4226, 0.5763, 0.6958], ["Hf", 0.1314, 0.5377, 0.671], ["Hf", 0.7301, 0.277, 0.786], ["O", 0.7061, 0.8776, 0.9097], ["O", 0.3776, 0.6714, 0.6439], ["O", 0.8442, 0.0466, 0.5587], ["Hf", 0.7144, 0.4853, 0.8789], ["O", 0.3522, 0.0433, 0.572], ["Hf", 0.8604, 0.6981, 0.6637], ["O", 0.1315, 0.0452, 0.8355], ["O", 0.7497, 0.5685, 0.9453], ["N", 0.9945, 0.8983, 0.769], ["O", 0.0625, 0.2741, 0.8301], ["Hf", 0.9564, 0.1244, 0.8278], ["O", 0.2893, 0.4272, 0.6876], ["O", 0.3687, 0.3579, 0.5734], ["O", 0.9078, 0.7831, 0.5567], ["O", 0.6514, 0.3218, 0.9085], ["O", 0.4534, 0.9031, 0.641], ["O", 0.6336, 0.8535, 0.5452], ["N", 0.4166, 0.2726, 0.9557], ["Hf", 0.2917, 0.8313, 0.6855], ["Hf", 0.6165, 0.8706, 0.6798], ["Hf", 0.8208, 0.9532, 0.7541], ["N", 0.6763, 0.0089, 0.6299], ["Hf", 0.1308, 0.7118, 0.8539], ["O", 0.1368, 0.9224, 0.703], ["Hf", 0.4577, 0.3102, 0.5236], ["O", 0.6339, 0.3651, 0.5103], ["O", 0.108, 0.9411, 0.5408], ["O", 0.7684, 0.2946, 0.7186], ["Hf", 0.9846, 0.2663, 0.6328], ["Hf", 0.0744, 0.8136, 0.5925], ["O", 0.0923, 0.6426, 0.6206], ["N", 0.1231, 0.649, 0.9694], ["O", 0.1057, 0.6692, 0.5405], ["O", 0.0373, 0.1939, 0.5528], ["Al", 0.2508, 0.2651, 0.9447], ["Hf", 0.8975, 0.4436, 0.7229], ["O", 0.8854, 0.8429, 0.9711], ["Hf", 0.9715, 0.3145, 0.4986], ["Hf", 0.7001, 0.4529, 0.6353], ["Hf", 0.0084, 0.5207, 0.5742], ["N", 0.7874, 0.2766, 0.6243], ["O", 0.185, 0.4152, 0.9475], ["O", 0.1217, 0.5137, 0.8664], ["O", 0.2531, 0.95, 0.953], ["O", 0.4997, 0.8183, 0.8204], ["Hf", 0.7661, 0.8882, 0.5862], ["O", 0.9353, 0.9221, 0.4793], ["Hf", 0.2762, 0.0264, 0.5168], ["Hf", 0.8065, 0.7315, 0.9193], ["O", 0.4864, 0.7566, 0.7126]]}, "structure_after_r2scan": {"lattice_angstrom": [[10.9, 0.0, 0.0], [0.0, 10.9, 0.0], [0.0, 0.0, 31.401]], "sites_fractional": [["Ga", 0.0051, 0.0094, 0.4311], ["Ga", 0.2822, 0.3088, 0.451], ["Ga", 0.0043, 0.5274, 0.4244], ["Ga", 0.2246, 0.7279, 0.4264], ["Ga", 0.4702, 0.9967, 0.4314], ["Ga", 0.7825, 0.264, 0.4383], ["Ga", 0.4834, 0.5309, 0.4424], ["Ga", 0.7183, 0.7044, 0.4402], ["P", 0.1354, 0.3785, 0.3947], ["P", 0.3705, 0.1493, 0.3946], ["P", 0.1272, 0.8828, 0.389], ["P", 0.3729, 0.6237, 0.3859], ["P", 0.6244, 0.3807, 0.3994], ["P", 0.8761, 0.1282, 0.3892], ["P", 0.6231, 0.8751, 0.3974], ["P", 0.8607, 0.6363, 0.3862], ["Ga", 0.0063, 0.2534, 0.3484], ["Ga", 0.2563, 0.0106, 0.3479], ["Ga", 0.9996, 0.756, 0.3461], ["Ga", 0.2516, 0.4957, 0.346], ["Ga", 0.5071, 0.2571, 0.3499], ["Ga", 0.7477, 0.9984, 0.3486], ["Ga", 0.5019, 0.7531, 0.3476], ["Ga", 0.7436, 0.4936, 0.3481], ["P", 0.125, 0.125, 0.3037], ["P", 0.375, 0.375, 0.3037], ["P", 0.125, 0.625, 0.3037], ["P", 0.375, 0.875, 0.3037], ["P", 0.625, 0.125, 0.3037], ["P", 0.875, 0.375, 0.3037], ["P", 0.625, 0.625, 0.3037], ["P", 0.875, 0.875, 0.3037], ["Ga", 0.0, 0.0, 0.2603], ["Ga", 0.25, 0.25, 0.2603], ["Ga", 0.0, 0.5, 0.2603], ["Ga", 0.25, 0.75, 0.2603], ["Ga", 0.5, 0.0, 0.2603], ["Ga", 0.75, 0.25, 0.2603], ["Ga", 0.5, 0.5, 0.2603], ["Ga", 0.75, 0.75, 0.2603], ["P", 0.125, 0.375, 0.217], ["P", 0.375, 0.125, 0.217], ["P", 0.125, 0.875, 0.217], ["P", 0.375, 0.625, 0.217], ["P", 0.625, 0.375, 0.217], ["P", 0.875, 0.125, 0.217], ["P", 0.625, 0.875, 0.217], ["P", 0.875, 0.625, 0.217], ["Ga", 0.0, 0.25, 0.1736], ["Ga", 0.25, 0.0, 0.1736], ["Ga", 0.0, 0.75, 0.1736], ["Ga", 0.25, 0.5, 0.1736], ["Ga", 0.5, 0.25, 0.1736], ["Ga", 0.75, 0.0, 0.1736], ["Ga", 0.5, 0.75, 0.1736], ["Ga", 0.75, 0.5, 0.1736], ["P", 0.125, 0.125, 0.1302], ["P", 0.375, 0.375, 0.1302], ["P", 0.125, 0.625, 0.1302], ["P", 0.375, 0.875, 0.1302], ["P", 0.625, 0.125, 0.1302], ["P", 0.875, 0.375, 0.1302], ["P", 0.625, 0.625, 0.1302], ["P", 0.875, 0.875, 0.1302], ["Ga", 0.9985, 0.0011, 0.0876], ["Ga", 0.2497, 0.2516, 0.0876], ["Ga", 0.9979, 0.5012, 0.0879], ["Ga", 0.2498, 0.7491, 0.0861], ["Ga", 0.5035, 0.9964, 0.0863], ["Ga", 0.7525, 0.2442, 0.0844], ["Ga", 0.504, 0.4955, 0.0856], ["Ga", 0.7501, 0.7476, 0.0843], ["P", 0.1189, 0.3747, 0.0457], ["P", 0.3714, 0.1197, 0.0453], ["P", 0.1219, 0.8791, 0.0438], ["P", 0.3656, 0.6084, 0.0421], ["P", 0.6334, 0.3736, 0.0379], ["P", 0.8786, 0.1168, 0.0412], ["P", 0.6319, 0.879, 0.0373], ["P", 0.8735, 0.6152, 0.0414], ["Ga", 0.0007, 0.2512, 0.9982], ["Ga", 0.214, 0.0361, 0.0014], ["Ga", 0.9991, 0.7485, 0.0012], ["Ga", 0.1989, 0.5165, 0.9967], ["Ga", 0.4824, 0.2582, 0.0044], ["Ga", 0.7835, 0.9836, 0.9887], ["Ga", 0.4852, 0.7516, 0.0076], ["Ga", 0.7874, 0.4665, 0.991], ["O", 0.1177, 0.8572, 0.8929], ["O", 0.3325, 0.9184, 0.7373], ["N", 0.8593, 0.4156, 0.5413], ["N", 0.9669, 0.6146, 0.7061], ["Hf", 0.9842, 0.4516, 0.8211], ["N", 0.5881, 0.6421, 0.4759], ["Hf", 0.7464, 0.2217, 0.5512], ["N", 0.9023, 0.3582, 0.962], ["O", 0.5307, 0.0608, 0.871], ["O", 0.4188, 0.7603, 0.9566], ["Hf", 0.6069, 0.9039, 0.8528], ["O", 0.8546, 0.0566, 0.6935], ["N", 0.9241, 0.871, 0.6341], ["N", 0.3716, 0.4468, 0.4791], ["Hf", 0.3774, 0.7514, 0.7728], ["Hf", 0.7048, 0.5187, 0.5216], ["Hf", 0.4412, 0.1037, 0.744], ["O", 0.2734, 0.34, 0.7811], ["Hf", 0.2331, 0.2086, 0.8276], ["N", 0.0872, 0.4029, 0.609], ["O", 0.828, 0.4221, 0.7844], ["O", 0.9577, 0.6742, 0.8997], ["Al", 0.9902, 0.9923, 0.6694], ["O", 0.2195, 0.8385, 0.6166], ["N", 0.2551, 0.1734, 0.8919], ["Hf", 0.9716, 0.7611, 0.4981], ["N", 0.6005, 0.0218, 0.7176], ["Hf", 0.0141, 0.5012, 0.9203], ["O", 0.8366, 0.129, 0.7743], ["O", 0.6185, 0.5116, 0.5751], ["O", 0.617, 0.4217, 0.823], ["O", 0.6884, 0.7559, 0.6302], ["Hf", 0.1623, 0.9726, 0.769], ["O", 0.1114, 0.149, 0.7567], ["N", 0.3238, 0.7288, 0.4743], ["O", 0.3329, 0.2045, 0.7052], ["O", 0.3745, 0.7021, 0.5527], ["Hf", 0.1846, 0.3063, 0.5625], ["O", 0.7299, 0.9339, 0.8096], ["N", 0.5149, 0.4327, 0.6674], ["N", 0.8379, 0.191, 0.492], ["Hf", 0.8121, 0.2349, 0.9131], ["Hf", 0.4512, 0.3973, 0.7946], ["O", 0.3257, 0.0796, 0.7946], ["O", 0.4182, 0.5634, 0.7625], ["Hf", 0.247, 0.7679, 0.9368], ["O", 0.5663, 0.1737, 0.5537], ["O", 0.0472, 0.1183, 0.6402], ["N", 0.2004, 0.7824, 0.7961], ["O", 0.993, 0.6376, 0.8071], ["Al", 0.41, 0.3021, 0.6664], ["O", 0.3961, 0.3165, 0.8488], ["Hf", 0.1619, 0.3045, 0.7297], ["O", 0.7847, 0.2115, 0.8461], ["O", 0.0582, 0.4329, 0.761], ["O", 0.4935, 0.177, 0.643], ["N", 0.2968, 0.2207, 0.5042], ["Hf", 0.2376, 0.5941, 0.5068], ["Hf", 0.4737, 0.2181, 0.8951], ["O", 0.7007, 0.661, 0.8678], ["O", 0.8971, 0.404, 0.4472], ["N", 0.0946, 0.6415, 0.4591], ["O", 0.0885, 0.0916, 0.4741], ["Hf", 0.0523, 0.7183, 0.754], ["Hf", 0.1273, 0.042, 0.9066], ["Hf", 0.4963, 0.0423, 0.5971], ["Hf", 0.6953, 0.1426, 0.675], ["Al", 0.9607, 0.0582, 0.5171], ["O", 0.841, 0.5553, 0.6126], ["N", 0.2127, 0.6725, 0.711], ["O", 0.8271, 0.6557, 0.4868], ["Al", 0.3618, 0.7633, 0.6032], ["O", 0.7493, 0.5361, 0.6851], ["N", 0.0123, 0.36, 0.6873], ["N", 0.4078, 0.9607, 0.4836], ["O", 0.273, 0.6797, 0.8841], ["N", 0.1236, 0.1555, 0.9691], ["Hf", 0.4718, 0.7881, 0.5061], ["N", 0.8739, 0.4286, 0.8786], ["O", 0.7578, 0.8082, 0.7088], ["O", 0.9542, 0.1147, 0.894], ["N", 0.1204, 0.4347, 0.5232], ["O", 0.7482, 0.1095, 0.9523], ["N", 0.5324, 0.2508, 0.7678], ["Hf", 0.4057, 0.5634, 0.6939], ["Hf", 0.1138, 0.5414, 0.6709], ["Hf", 0.7155, 0.2721, 0.7842], ["O", 0.6959, 0.8777, 0.9069], ["O", 0.3452, 0.6515, 0.6419], ["O", 0.8308, 0.0489, 0.5575], ["Hf", 0.6989, 0.482, 0.8771], ["O", 0.3274, 0.0451, 0.5686], ["Hf", 0.8524, 0.6945, 0.6595], ["O", 0.1149, 0.0418, 0.8338], ["O", 0.734, 0.5676, 0.9454], ["N", 0.9801, 0.894, 0.7643], ["O", 0.0487, 0.2735, 0.8289], ["Hf", 0.9429, 0.1245, 0.8269], ["O", 0.2697, 0.4224, 0.6857], ["O", 0.3604, 0.3485, 0.5785], ["O", 0.8866, 0.7802, 0.5558], ["O", 0.6363, 0.3176, 0.9069], ["O", 0.4394, 0.8807, 0.635], ["O", 0.5799, 0.8905, 0.5559], ["N", 0.4058, 0.2669, 0.9541], ["Hf", 0.275, 0.8268, 0.6814], ["Hf", 0.6016, 0.8622, 0.6775], ["Hf", 0.8058, 0.951, 0.7509], ["N", 0.6642, 0.0033, 0.6308], ["Hf", 0.1191, 0.7109, 0.8532], ["O", 0.1262, 0.9316, 0.6975], ["Hf", 0.4518, 0.3131, 0.5271], ["O", 0.6314, 0.359, 0.5064], ["O", 0.0808, 0.937, 0.5371], ["O", 0.7502, 0.2937, 0.7177], ["Hf", 0.9654, 0.2728, 0.6335], ["Hf", 0.0537, 0.8247, 0.5907], ["O", 0.0459, 0.6531, 0.6247], ["N", 0.115, 0.6485, 0.9682], ["O", 0.0952, 0.6772, 0.5443], ["O", 0.038, 0.196, 0.5467], ["Al", 0.2399, 0.2629, 0.9428], ["Hf", 0.8764, 0.4445, 0.7222], ["O", 0.8729, 0.8396, 0.9708], ["Hf", 0.9699, 0.3304, 0.4997], ["Hf", 0.6806, 0.4505, 0.6328], ["Hf", 0.9932, 0.5287, 0.5745], ["N", 0.7686, 0.2767, 0.6209], ["O", 0.1739, 0.4133, 0.9467], ["O", 0.1078, 0.5119, 0.8656], ["O", 0.2438, 0.9513, 0.9509], ["O", 0.4833, 0.8115, 0.8167], ["Hf", 0.7516, 0.8917, 0.5879], ["O", 0.9184, 0.9231, 0.4746], ["Hf", 0.2536, 0.0372, 0.5115], ["Hf", 0.7912, 0.7296, 0.9184], ["O", 0.4674, 0.7477, 0.7081]]}, "definitions": "The barrier for holes is the channel's valence edge less the insulator's, and that for electrons is the insulator's conduction edge less the channel's. By our own rule, the glass's valence edge passes over one filled level for every 20 anions, which in oxides usually puts it 0.2 to 0.7 eV under the highest, and with nitrogen can put it further. Its conduction edge passes over up to as many empty levels that are spread over fewer than ten atoms.", "run_times": ["r²SCAN and HSE06 on the channel's crystal in our DFT code (8 atoms): 15 s on 16 vCPUs (AMD EPYC).", "melt, quench and vibrations of the glass with PET-MAD, 6 runs (105 atoms): 884 to 3,028 s each on 4 vCPUs (AMD EPYC, Intel Xeon).", "r²SCAN relaxation of the glass in our DFT code, 6 runs (105 atoms): 165 to 512 s each on 16 vCPUs (AMD EPYC, Intel Xeon).", "levels of the glass in our DFT code, once with HSE06 and twice with dielectric-dependent PBE0, 6 runs (105 atoms): 536 to 952 s each on 16 vCPUs (AMD EPYC, Intel Xeon).", "melt and quench of the insulator on the channel with PET-MAD, 10 runs (225 atoms): 927 to 1,206 s each on 16 vCPUs (AMD EPYC).", "r²SCAN relaxation of the stack in our DFT code, 10 runs (225 atoms): 258 to 734 s each on 16 vCPUs (AMD EPYC, Intel Xeon)."]}